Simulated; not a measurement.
{"material": "amorphous Si₆₃P₂₅Y₁₂ oxide", "family": "silicate glasses and oxynitrides", "design": {"base": "Si", "second": "Y", "second_percent": 12, "third": "P", "third_percent": 25, "fourth": null, "fourth_percent": 0, "nitrogen": 0}, "nominal_atomic_percent": {"O": 67.37, "P": 8.16, "Si": 20.55, "Y": 3.92}, "method": "One cell of this glass, which learned potentials quenched from the melt and DFT then relaxed. One cell's values scatter about the glass's. Springs kept the hot anions from pairing. So fast a quench leaves more disorder than a real glass has, and the composition may really crystallise or unmix. VASP then calculated the cells in r²SCAN+rVV10 at one k-point, without spin. A cell counts as relaxed if no force is over 0.15 eV/Å. A learned potential proposes how the ions follow a strain or a field, and directions in which it slides are pinned. That can leave one cell's modulus a fifth too high. The moduli are Voigt's averages, an upper bound. Neighbours are counted within 1.32 times the cation's usual distance to its three nearest anions, and their means are over the cations. The mean bond length averages each kind of bond's median. The formation energy is from the elements' crystals and molecules, whose runs had their own cutoff and k-meshes, with no correction. The electrons' responses are plain r²SCAN's. The spectrum is of independent electrons on a finer mesh, with the empty bands raised by HSE06's shift. Tauc's line is fitted where α is 30,000 to 200,000 per cm, and no gap is given where it ends well below the cells' lowest transitions. The index is at 633 nm, from ε∞ in a finite field, with that spectrum's dispersion.", "check_against_measurements": {"summary": "Against measurements on dense films and bulk glasses of oxides and oxynitrides, this method's mean error, and its root-mean-square error in a change, were: density 1% low and 5% (45 cases); Young's modulus 18% low and 21% (29 cases); index 1% high and 3% (34 cases); dielectric constant κ 3% low and 37% (76 cases); Tauc gap 13% low and 23% (31 cases, and 1 with no value). Over amorphous materials of all sorts, they were 1% high and 2% for 50 bond lengths, and 1% high and 13% for 53 coordination numbers. No formation energy or thermal conductivity was compared.", "properties": {"density": {"bar": "met", "least_change_taken_as_resolved": "12%"}, "Young's modulus": {"bar": "missed, with an error in a change of 21% (23% among films), against a bar of 11% and 64% for predicting no change", "least_change_taken_as_resolved": "26%"}, "refractive index": {"bar": "missed, with an error in a change of 4.1% among films, against a bar of 3.5% and 19% for predicting no change", "least_change_taken_as_resolved": "7%"}, "dielectric constant κ": {"bar": "missed, with an error in a change of 37% (45% among films), against a bar of 15% and 90% for predicting no change", "least_change_taken_as_resolved": "57%"}, "Tauc gap": {"bar": "missed, with an error in a change of 23%, against a bar of 9% and 39% for predicting no change", "least_change_taken_as_resolved": "26%"}, "mean bond length": {"bar": "missed, with an error in a change of 2.7% among films, against a bar of 2% and 22% for predicting no change", "least_change_taken_as_resolved": "4%"}, "mean coordination number": {"bar": "missed, with an error in a change of 13% (15% among films), against a bar of 10% and 69% for predicting no change", "least_change_taken_as_resolved": "17%"}}}, "atoms_in_the_cell": {"O": 66, "P": 8, "Si": 20, "Y": 4}, "density_g_per_cm3": 2.789, "youngs_modulus_gpa": 77.06, "mean_coordination": 4.312, "mean_bond_length_angstrom": 1.716, "formation_energy_ev_per_atom": -2.918, "bulk_modulus_gpa": 49.091, "shear_modulus_gpa": 31.113, "failures": [], "structure_from_the_learned_potential": {"cubic_cell_side_angstrom": 10.98, "positions_angstrom": {"O": [[7.61, 10.03, 7.722], [4.243, 1.833, 10.182], [7.717, 10.341, 5.141], [6.838, 8.033, 5.929], [2.34, 3.533, 8.889], [4.531, 7.158, 6.437], [6.174, 3.492, 2.943], [5.514, 6.629, 4.233], [1.102, 8.053, 5.422], [10.442, 5.192, 8.532], [9.803, 9.43, 1.025], [10.383, 5.659, 0.117], [7.08, 6.216, 9.599], [5.377, 10.136, 6.424], [3.735, 9.32, 4.778], [2.87, 2.855, 5.479], [2.775, 6.078, 4.033], [7.543, 1.344, 3.51], [2.466, 1.803, 1.09], [10.535, 10.115, 5.496], [0.029, 3.12, 10.293], [4.538, 10.478, 9.076], [8.599, 4.053, 9.913], [5.116, 3.577, 6.157], [3.851, 4.612, 10.578], [5.531, 1.241, 1.963], [7.369, 10.437, 1.0], [3.377, 0.547, 5.892], [6.654, 1.01, 9.221], [0.234, 8.961, 3.296], [6.351, 4.028, 8.512], [8.123, 8.516, 10.243], [3.782, 7.983, 2.611], [5.564, 9.853, 2.946], [9.617, 7.87, 4.88], [0.626, 0.127, 1.759], [10.442, 3.288, 6.785], [6.753, 7.24, 1.096], [1.44, 5.843, 1.804], [10.923, 6.067, 3.852], [3.457, 5.76, 8.373], [4.825, 10.101, 0.505], [3.041, 10.548, 2.537], [9.354, 1.538, 5.272], [8.444, 5.926, 3.807], [5.587, 8.33, 9.863], [3.067, 9.357, 7.144], [8.934, 10.901, 9.914], [8.901, 1.416, 7.838], [1.367, 10.323, 10.113], [6.479, 4.237, 0.318], [1.725, 5.663, 10.109], [1.197, 5.403, 6.518], [9.423, 10.835, 3.153], [3.22, 8.638, 10.239], [4.646, 5.523, 2.118], [5.228, 1.566, 4.686], [1.744, 1.548, 3.658], [1.246, 8.15, 8.725], [1.267, 3.948, 3.836], [9.634, 5.632, 6.003], [1.057, 7.95, 0.212], [7.773, 3.33, 6.416], [4.697, 1.649, 7.55], [6.602, 5.657, 6.323], [3.523, 3.229, 3.087]], "P": [[9.614, 6.323, 4.639], [5.813, 6.861, 5.784], [1.596, 8.847, 9.99], [4.555, 9.403, 10.145], [3.834, 10.106, 6.13], [2.911, 4.841, 9.424], [10.95, 8.851, 4.882], [2.414, 2.904, 4.022]], "Si": [[6.1, 1.988, 3.404], [4.327, 2.087, 5.989], [10.166, 4.436, 9.956], [8.025, 0.349, 8.642], [4.123, 6.516, 3.21], [6.907, 7.5, 10.534], [9.106, 2.416, 6.587], [2.017, 0.778, 2.222], [10.518, 10.071, 2.314], [7.084, 4.604, 9.854], [6.423, 4.091, 6.894], [8.592, 0.471, 4.359], [1.391, 5.522, 3.389], [10.792, 4.863, 6.997], [6.918, 9.641, 6.317], [4.002, 9.459, 3.196], [5.924, 10.681, 1.607], [0.884, 6.283, 0.339], [8.569, 9.82, 0.077], [5.05, 1.143, 9.017]], "Y": [[1.675, 1.808, 10.05], [2.368, 7.151, 7.032], [6.859, 5.427, 2.259], [4.537, 3.264, 1.068]]}}, "structure_relaxed_by_dft": {"cubic_cell_side_angstrom": 10.977, "positions_angstrom": {"O": [[7.575, 10.015, 7.741], [4.239, 1.829, 10.174], [7.699, 10.349, 5.157], [6.825, 8.031, 5.925], [2.388, 3.544, 8.875], [4.513, 7.182, 6.416], [6.163, 3.489, 2.944], [5.508, 6.627, 4.236], [1.051, 8.076, 5.462], [10.466, 5.22, 8.524], [9.811, 9.405, 1.03], [10.401, 5.656, 0.115], [7.073, 6.198, 9.587], [5.355, 10.126, 6.411], [3.688, 9.379, 4.774], [2.864, 2.858, 5.477], [2.77, 6.074, 4.062], [7.526, 1.335, 3.531], [2.454, 1.821, 1.075], [10.463, 10.118, 5.499], [0.065, 3.127, 10.263], [4.539, 10.477, 9.063], [8.62, 4.052, 9.876], [5.102, 3.59, 6.141], [3.933, 4.626, 10.532], [5.532, 1.23, 1.958], [7.37, 10.406, 0.985], [3.357, 0.569, 5.97], [6.66, 0.988, 9.273], [0.231, 8.973, 3.319], [6.359, 4.008, 8.502], [8.152, 8.48, 10.241], [3.758, 7.98, 2.633], [5.556, 9.834, 2.939], [9.584, 7.872, 4.858], [0.613, 0.138, 1.774], [10.411, 3.305, 6.789], [6.739, 7.227, 1.087], [1.445, 5.825, 1.831], [10.909, 6.069, 3.868], [3.448, 5.793, 8.371], [4.828, 10.087, 0.491], [3.044, 10.552, 2.498], [9.359, 1.554, 5.252], [8.431, 5.911, 3.813], [5.621, 8.349, 9.834], [3.057, 9.353, 7.154], [8.949, 10.88, 9.903], [8.84, 1.417, 7.808], [1.405, 10.297, 10.143], [6.504, 4.216, 0.321], [1.767, 5.625, 10.148], [1.198, 5.393, 6.478], [9.394, 10.816, 3.143], [3.249, 8.616, 10.208], [4.635, 5.518, 2.118], [5.186, 1.556, 4.669], [1.764, 1.543, 3.655], [1.246, 8.131, 8.742], [1.256, 3.936, 3.852], [9.622, 5.657, 6.01], [1.102, 7.934, 0.232], [7.756, 3.343, 6.375], [4.783, 1.654, 7.537], [6.574, 5.672, 6.34], [3.508, 3.246, 3.077]], "P": [[9.596, 6.326, 4.638], [5.796, 6.868, 5.781], [1.621, 8.825, 9.999], [4.57, 9.396, 10.125], [3.814, 10.115, 6.145], [2.95, 4.849, 9.419], [10.906, 8.861, 4.892], [2.415, 2.905, 4.021]], "Si": [[6.089, 1.982, 3.403], [4.322, 2.091, 5.994], [10.186, 4.443, 9.94], [8.016, 0.339, 8.649], [4.11, 6.508, 3.216], [6.913, 7.486, 10.518], [9.085, 2.424, 6.567], [2.014, 0.787, 2.205], [10.51, 10.068, 2.317], [7.096, 4.585, 9.845], [6.413, 4.095, 6.885], [8.592, 0.463, 4.367], [1.382, 5.514, 3.419], [10.788, 4.874, 6.986], [6.9, 9.638, 6.323], [3.987, 9.465, 3.192], [5.926, 10.663, 1.598], [0.911, 6.268, 0.357], [8.585, 9.796, 0.072], [5.064, 1.142, 9.017]], "Y": [[1.712, 1.805, 10.01], [2.356, 7.15, 7.025], [6.849, 5.422, 2.259], [4.541, 3.268, 1.06]]}}, "run_times": ["melt and quench on the learned potential PET-MAD-S 1.6 (with VASP's single points, to correct its pressure), 6 runs (98 to 101 atoms): 3,798 to 5,351 s each on 4 vCPUs (Intel Xeon).", "r²SCAN+rVV10 relaxation in VASP, 6 runs (98 to 101 atoms): 334 to 655 s each on 16 vCPUs (AMD EPYC, Intel Xeon).", "r²SCAN response to a field in VASP, 4 runs (98 to 101 atoms): 785 to 2,139 s each on 16 vCPUs (AMD EPYC, Intel Xeon).", "r²SCAN+rVV10 force constants in VASP, 4 runs (98 to 101 atoms): 481 to 1,656 s each on 16 vCPUs (AMD EPYC, Intel Xeon).", "r²SCAN+rVV10 elastic constants in VASP, 6 runs (98 to 101 atoms): 756 to 1,410 s each on 16 vCPUs (AMD EPYC, Intel Xeon).", "HSE06 levels in VASP, 4 runs (98 to 101 atoms): 105 to 289 s each on 16 vCPUs (AMD EPYC, Intel Xeon).", "r²SCAN optical spectrum in VASP, 4 runs (98 to 101 atoms): 395 to 643 s each on 16 vCPUs (AMD EPYC, Intel Xeon).", "r²SCAN response to a field in VASP (again, by damped steps, as the Born charges had missed their sum rule), 3 runs (98 to 101 atoms): 1,136 to 1,447 s each on 16 vCPUs (AMD EPYC, Intel Xeon)."]}